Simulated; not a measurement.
{"material": "amorphous SiO₂/largely crystalline HfO₂ with an oxide layer of 75% Eu and 25% U", "family": "dipole layers between amorphous silica and largely crystalline hafnia", "design": {"dopant": "Eu", "codopant": "U", "share": 25}, "added_cations_1e14_per_cm2": {"Eu": 5.44, "U": 1.81}, "method": "Learned potentials made this structure. NEP89 quenched the two films, and PET-MAD relaxed them, and then, with every mass set to 25 u, melted the middle of the stack at 5000 K, held it at 3200 K for 4.5 ps, cooled it to 1400 K in 9 ps and then to 100 K, and relaxed it. r²SCAN in VASP at 420 eV (PAW, Γ point, dipole correction) then relaxed it for up to 12 steps, towards 0.12 eV/Å. Atoms tagged 0 stayed where the potentials put them, and those tagged 2 moved as one body. A threshold shift is the vacuum step of a blank, which is the same stack with a layer of HfO₂, less this stack's. The learned potential is poor for open 4f shells, so it melted Y in place of Eu, and only the DFT relaxation tells the two apart. There Eu is trivalent, with its 4f electrons held in the core, so their levels are left out of the gap. Our DFT code has no PAW file of Eu, Gd or Yb with 4f in the core, so VASP calculated these cells. The undoped ones are our DFT code's.", "check_against_measurements": "This method missed its check: for six elements, differences between mean shifts were 0.32 V off, where 0.25 was allowed and predicting no change gives 0.44. That supports a large change's direction, and not its size. The other quantities are unchecked. No measured shift was compared for Eu. No measured shift was compared for U.", "limits": "There is no silicon channel, gate metal or fixed charge, and the layer was put at the interface by hand. The potentials have no explicit long-range electrostatics. PET-MAD's energies favour large dipoles more than r²SCAN's do, so it probably exaggerates differences between layers. The slab's free faces can set its gap. The melt's height is fixed by an assumed volume for each oxide, which the added thickness mostly repeats.", "note": "This is one small glass. Its step scatters from glass to glass by 0.6 to 1.2 V, depending on the layer, so only the mean of many is a prediction. A state's shares are of its weight inside VASP's PAW spheres, and another division would give other shares.", "zero_of_the_shifts": "The blank only adds HfO₂ to HfO₂, which should shift nothing, yet its vacuum step lies 0.26 ± 0.05 V from that of the stack with no layer, for an unknown cause. So the zero of these shifts is unsure by about that much, and those from the blank were mostly more negative than the measured ones.", "threshold_shift_of_all_cells_V": {"mean": -0.337, "standard_error": 0.071, "cells": 123, "mean_from_the_stack_with_no_layer": -0.099}, "r2SCAN": {"vacuum_step_hafnia_less_silica_eV": -2.243, "slab_gap_eV": 1.373, "highest_filled_state_shares": {"O": 0.94, "Si": 0.01, "Hf": 0.0, "U": 0.0, "Eu": 0.06}, "lowest_empty_state_shares": {"O": 0.01, "Si": 0.0, "Hf": 0.0, "U": 0.99, "Eu": 0.0}, "threshold_shift_V": 0.659, "largest_force_left_eV_per_angstrom": 0.09, "dopants": {"Eu": {"effective_coordination_number": 5.24, "oxygen_bond_angstrom": 2.325, "share_of_its_oxygens_on_Si": 0.66, "share_of_its_oxygens_on_Hf": 0.52}, "U": {"effective_coordination_number": 5.56, "oxygen_bond_angstrom": 2.096, "share_of_its_oxygens_on_Si": 0.0, "share_of_its_oxygens_on_Hf": 0.92}}, "Si_O_Si_bridges": 38, "oxygens_on_one_Si": 20, "O_O_bonds": 0}, "structure_from_the_learned_potentials": {"cell_angstrom": [10.5, 10.5, 30.0], "elements": "O O Si O O O O Si O O O Si O O O Si O Si Si O O O O O O O Si O Si Si O O O Si O O Si O Si O Si O O O O Si O O Si O Si O O O O Si O O Si O O Si Si O O Si Si O Si Si O O O Hf O Hf O Hf Hf Hf Hf Hf O O O O O Hf O O O O O O O Hf O Hf O Hf O Hf O O Hf O Hf O Hf O O O Hf O O O O Hf O O O O O Hf O Hf Hf O O O Hf O Hf O O O O Hf O Hf O O O O U O O O O O Eu O O U Eu Eu O O O Eu O O O Eu O Eu O", "tags": "01110110011110011111010011011001010100000110011000001100011110110000110111122212122222121112121122212221112212111122212212121121121111112222212111111111111111111111111", "positions_angstrom": [[8.967, 6.445, 8.46], [9.075, 7.115, 18.654], [3.334, 3.387, 15.596], [4.983, 6.897, 9.891], [9.405, 0.626, 8.346], [7.221, 2.089, 14.386], [9.294, 5.069, 10.638], [9.169, 3.607, 6.591], [5.308, 5.463, 5.632], [9.408, 3.68, 15.007], [5.546, 9.276, 10.781], [5.975, 7.71, 10.85], [4.524, 4.447, 15.946], [7.286, 8.563, 8.224], [1.901, 3.538, 7.873], [9.85, 0.296, 12.387], [9.797, 1.636, 13.376], [2.053, 4.287, 9.312], [8.745, 0.036, 9.658], [2.703, 9.755, 10.115], [4.008, 9.13, 7.713], [1.803, 3.326, 10.579], [6.119, 5.39, 8.065], [0.86, 5.498, 9.133], [2.269, 8.626, 12.544], [8.342, 3.708, 12.608], [3.455, 10.267, 8.708], [7.174, 0.311, 9.444], [2.386, 10.023, 11.705], [6.698, 5.622, 6.513], [3.082, 10.198, 5.551], [9.141, 0.778, 11.015], [2.336, 0.606, 7.884], [5.622, 9.442, 17.092], [7.866, 4.524, 6.166], [0.955, 0.372, 11.94], [9.377, 0.523, 6.719], [7.292, 7.122, 6.157], [1.704, 3.716, 6.27], [3.676, 7.601, 5.417], [1.979, 0.696, 6.29], [9.349, 9.42, 12.944], [5.748, 7.105, 12.326], [3.804, 6.419, 7.597], [4.608, 0.813, 9.231], [5.497, 7.638, 13.833], [3.638, 4.738, 9.45], [8.884, 2.026, 6.267], [8.414, 7.812, 9.134], [9.402, 3.874, 8.176], [4.685, 5.792, 8.788], [0.396, 0.261, 6.142], [5.947, 1.241, 11.586], [4.126, 2.221, 14.727], [2.661, 4.949, 5.708], [9.754, 5.168, 9.081], [0.123, 4.007, 5.909], [9.333, 6.112, 13.32], [8.636, 2.753, 13.901], [3.941, 7.537, 14.229], [7.518, 7.412, 10.452], [7.172, 8.71, 6.59], [9.41, 4.885, 12.236], [3.33, 0.643, 12.408], [8.358, 9.813, 6.221], [4.127, 9.036, 6.096], [3.829, 6.07, 6.014], [2.122, 2.226, 5.714], [2.444, 8.194, 14.143], [5.802, 0.344, 10.288], [5.762, 9.239, 5.924], [9.366, 8.998, 9.654], [7.849, 1.793, 17.39], [0.228, 5.222, 14.699], [3.971, 1.666, 20.652], [3.88, 9.396, 23.048], [0.379, 5.515, 24.528], [2.128, 1.56, 24.151], [3.814, 8.346, 19.095], [7.376, 4.152, 23.058], [5.531, 5.814, 20.46], [2.129, 6.812, 24.156], [9.119, 5.563, 22.576], [7.381, 7.96, 24.583], [9.116, 0.312, 22.565], [0.378, 7.958, 24.579], [0.374, 4.425, 20.961], [0.378, 4.149, 23.053], [5.65, 7.207, 18.922], [7.346, 9.603, 20.874], [6.962, 8.517, 17.039], [5.631, 8.282, 22.767], [0.416, 10.095, 20.864], [2.127, 5.562, 22.573], [4.339, 8.416, 17.055], [9.387, 0.425, 17.145], [7.376, 2.707, 24.58], [7.378, 9.398, 23.048], [9.125, 3.036, 22.764], [9.284, 5.831, 20.406], [9.128, 8.282, 22.764], [0.377, 9.397, 23.049], [7.373, 0.265, 24.522], [2.132, 4.508, 18.898], [7.483, 8.268, 19.144], [9.666, 1.91, 19.288], [9.124, 1.562, 24.15], [5.627, 3.036, 22.767], [2.259, 0.43, 20.451], [5.63, 5.564, 22.574], [3.747, 6.904, 20.57], [0.592, 5.233, 16.87], [0.548, 3.231, 18.383], [2.13, 7.259, 18.491], [3.88, 0.262, 24.521], [2.13, 3.033, 22.761], [0.379, 2.706, 24.573], [9.081, 0.405, 20.467], [5.626, 0.313, 22.563], [3.879, 7.957, 24.578], [5.572, 2.132, 18.747], [2.129, 8.283, 22.764], [7.283, 4.328, 20.722], [5.63, 6.811, 24.161], [5.339, 0.282, 16.258], [3.743, 3.199, 19.243], [5.626, 1.558, 24.151], [0.507, 1.682, 16.981], [5.633, 9.798, 18.773], [0.37, 0.265, 24.521], [5.639, 0.582, 20.387], [7.377, 1.662, 20.516], [1.983, 5.783, 20.47], [0.394, 6.952, 20.544], [2.362, 9.553, 15.012], [3.937, 9.599, 20.869], [7.375, 5.516, 24.538], [9.127, 6.813, 24.16], [3.875, 2.705, 24.58], [3.878, 4.149, 23.055], [2.125, 0.31, 22.568], [8.76, 9.875, 18.776], [3.878, 5.515, 24.53], [3.85, 4.361, 20.963], [0.436, 7.258, 17.239], [6.132, 9.147, 13.89], [5.151, 4.693, 18.841], [1.456, 7.014, 14.731], [2.707, 10.061, 18.685], [9.316, 4.382, 18.862], [6.025, 2.459, 16.177], [0.4, 4.352, 12.756], [2.016, 3.828, 14.74], [7.518, 3.187, 18.939], [2.364, 0.347, 16.671], [5.313, 0.69, 13.489], [6.404, 6.793, 14.88], [3.098, 2.619, 17.076], [1.827, 2.105, 19.474], [8.315, 8.335, 14.49], [0.454, 9.25, 17.201], [9.578, 7.009, 15.836], [7.443, 6.835, 20.634], [1.709, 2.563, 12.528], [7.056, 4.255, 17.26], [5.67, 6.073, 16.831], [8.787, 10.123, 15.579]]}, "structure_after_r2SCAN": {"cell_angstrom": [10.5, 10.5, 30.0], "elements": "O O Si O O O O Si O O O Si O O O Si O Si Si O O O O O O O Si O Si Si O O O Si O O Si O Si O Si O O O O Si O O Si O Si O O O O Si O O Si O O Si Si O O Si Si O Si Si O O O Hf O Hf O Hf Hf Hf Hf Hf O O O O O Hf O O O O O O O Hf O Hf O Hf O Hf O O Hf O Hf O Hf O O O Hf O O O O Hf O O O O O Hf O Hf Hf O O O Hf O Hf O O O O Hf O Hf O O O O U O O O O O Eu O O U Eu Eu O O O Eu O O O Eu O Eu O", "tags": "01110110011110011111010011011001010100000110011000001100011110110000110111122212122222121112121122212221112212111122212212121121121111112222212111111111111111111111111", "positions_angstrom": [[8.967, 6.445, 8.46], [9.392, 7.115, 18.535], [3.49, 3.404, 15.482], [4.966, 6.982, 9.813], [9.405, 0.626, 8.346], [7.376, 2.036, 14.325], [9.321, 5.087, 10.642], [9.169, 3.607, 6.591], [5.308, 5.463, 5.632], [9.558, 3.647, 14.971], [5.578, 9.33, 10.858], [5.966, 7.739, 10.801], [4.752, 4.409, 15.676], [7.286, 8.563, 8.224], [1.901, 3.538, 7.873], [9.912, 0.291, 12.312], [9.934, 1.634, 13.31], [2.053, 4.299, 9.296], [8.754, 0.042, 9.65], [2.726, 9.673, 10.076], [4.008, 9.13, 7.713], [1.8, 3.312, 10.546], [6.119, 5.39, 8.065], [0.86, 5.498, 9.133], [2.37, 8.526, 12.502], [8.443, 3.726, 12.608], [3.455, 10.267, 8.708], [7.186, 0.304, 9.437], [2.43, 9.928, 11.656], [6.698, 5.622, 6.513], [3.082, 10.198, 5.551], [9.188, 0.83, 10.976], [2.336, 0.606, 7.884], [5.853, 9.361, 16.942], [7.866, 4.524, 6.166], [1.013, 0.274, 11.897], [9.377, 0.523, 6.719], [7.292, 7.122, 6.157], [1.704, 3.716, 6.27], [3.676, 7.601, 5.417], [1.979, 0.696, 6.29], [9.357, 9.424, 12.832], [5.712, 7.049, 12.233], [3.804, 6.419, 7.597], [4.608, 0.813, 9.231], [5.605, 7.533, 13.756], [3.637, 4.752, 9.467], [8.884, 2.026, 6.267], [8.414, 7.812, 9.134], [9.402, 3.874, 8.176], [4.685, 5.792, 8.788], [0.396, 0.261, 6.142], [5.971, 1.348, 11.521], [4.068, 2.114, 14.629], [2.661, 4.949, 5.708], [9.754, 5.168, 9.081], [0.123, 4.007, 5.909], [9.442, 6.128, 13.315], [8.769, 2.732, 13.853], [4.065, 7.406, 14.221], [7.511, 7.422, 10.447], [7.172, 8.71, 6.59], [9.5, 4.905, 12.221], [3.386, 0.557, 12.312], [8.358, 9.813, 6.221], [4.127, 9.036, 6.096], [3.829, 6.07, 6.014], [2.122, 2.226, 5.714], [2.614, 8.152, 14.1], [5.817, 0.385, 10.268], [5.762, 9.239, 5.924], [9.362, 9.0, 9.669], [8.11, 1.745, 17.279], [0.326, 5.184, 14.671], [4.248, 1.587, 20.503], [4.173, 9.321, 22.859], [0.672, 5.44, 24.339], [2.42, 1.485, 23.962], [4.081, 8.276, 18.964], [7.669, 4.077, 22.869], [5.822, 5.755, 20.298], [2.422, 6.737, 23.967], [9.412, 5.487, 22.388], [7.674, 7.885, 24.394], [9.409, 0.237, 22.376], [0.671, 7.883, 24.39], [0.666, 4.332, 20.742], [0.671, 4.074, 22.864], [5.936, 7.171, 18.814], [7.638, 9.534, 20.7], [7.212, 8.458, 16.852], [5.924, 8.207, 22.578], [0.696, 10.048, 20.675], [2.42, 5.486, 22.384], [4.602, 8.297, 16.933], [9.702, 0.421, 17.018], [7.669, 2.632, 24.392], [7.671, 9.323, 22.859], [9.418, 2.961, 22.576], [9.564, 5.794, 20.258], [9.42, 8.207, 22.575], [0.67, 9.322, 22.861], [7.666, 0.19, 24.334], [2.435, 4.456, 18.771], [7.76, 8.229, 18.988], [9.913, 1.887, 19.17], [9.417, 1.486, 23.962], [5.919, 2.96, 22.578], [2.546, 0.362, 20.285], [5.922, 5.489, 22.386], [4.04, 6.84, 20.426], [0.851, 5.238, 16.834], [0.82, 3.228, 18.346], [2.4, 7.2, 18.398], [4.173, 0.187, 24.332], [2.423, 2.958, 22.573], [0.671, 2.63, 24.385], [9.358, 0.338, 20.302], [5.918, 0.238, 22.374], [4.172, 7.882, 24.39], [5.845, 2.046, 18.631], [2.421, 8.207, 22.575], [7.556, 4.279, 20.57], [5.923, 6.736, 23.972], [5.451, 0.203, 16.148], [4.02, 3.133, 19.127], [5.919, 1.483, 23.962], [0.795, 1.735, 16.888], [5.921, 9.732, 18.609], [0.663, 0.19, 24.332], [5.914, 0.519, 20.224], [7.656, 1.588, 20.372], [2.282, 5.747, 20.312], [0.68, 6.88, 20.447], [2.644, 9.562, 14.874], [4.23, 9.531, 20.705], [7.668, 5.44, 24.35], [9.42, 6.738, 23.971], [4.168, 2.63, 24.392], [4.171, 4.074, 22.866], [2.418, 0.235, 22.379], [9.01, 9.85, 18.603], [4.171, 5.44, 24.341], [4.144, 4.307, 20.805], [0.695, 7.24, 17.119], [6.227, 9.04, 13.869], [5.432, 4.614, 18.698], [1.578, 7.069, 14.796], [3.004, 9.99, 18.542], [9.556, 4.358, 18.724], [6.154, 2.399, 16.115], [0.5, 4.385, 12.742], [2.132, 3.898, 14.742], [7.807, 3.116, 18.808], [2.741, 0.404, 16.524], [5.362, 0.577, 13.39], [6.587, 6.668, 14.709], [3.466, 2.676, 17.01], [2.112, 2.032, 19.329], [8.462, 8.262, 14.427], [0.705, 9.225, 17.068], [9.752, 6.888, 15.811], [7.737, 6.784, 20.462], [1.819, 2.51, 12.492], [7.326, 4.195, 17.154], [5.874, 6.033, 16.686], [9.056, 10.131, 15.486]]}, "run_times": ["melt and quench of 2 cells with the learned potential PET-MAD, 64 runs (167 atoms): 3,577 to 6,317 s each on 4 vCPUs (AMD EPYC, Intel Xeon).", "r²SCAN relaxation in VASP, 128 runs (167 atoms): 1,064 to 16,756 s each on 16 vCPUs (AMD EPYC, Intel Xeon).", "HSE06 single point in VASP, 4 runs (167 atoms): 1,799 to 2,546 s each on 16 vCPUs (AMD EPYC)."]}